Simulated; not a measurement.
{"formula": "Nb2WSe2S4", "space_group": "Cm", "property": "Bader charges", "method": {"name": "r²SCAN+rVV10, with Bader's analysis of the density", "program": "our DFT code", "known_error": "In our tests on over 100 crystals, our DFT code's and VASP's mean charges of an element differed by 0.01 e in the median, and by about 0.3 e at most, in perchlorates, where our DFT code's match a calculation with all the electrons."}, "notes": ["A Bader charge is not an oxidation state: in a salt it's usually smaller, and in an alloy it also counts how the atoms share the space.", "Our own script averages the atoms' charges, and gives any maximum of the density on a bond between two like atoms of a non-metal or metalloid to those atoms.", "Electrons between the atoms, as in an electride, count as an atom's unless the density has a maximum there.", "The values leave out spin–orbit coupling."], "caution": "The crystal's structure or ground state is in some doubt; see the notes after the results.", "structure": {"cell": {"a": 5.761, "b": 10, "c": 6.513, "beta": 107.13}, "sites": [["Nb", "4b", 0, 0.1652, 0], ["W", "2a", 0.4943, 0, 0.0021], ["Se", "4b", 0.2526, 0.3364, 0.2747], ["S", "2a", 0.0905, 0, 0.7521], ["S", "2a", 0.2534, 0, 0.2483], ["S", "4b", 0.08, 0.3379, 0.7594]], "relaxed_in": "r²SCAN+rVV10", "starting_structure": "a calculated one, made by putting other elements into a structure from the Materials Project or the Crystallography Open Database and relaxing it with the learned potential PET-OMat"}, "values": {"mean_charges_e": {"Nb": 1.65, "W": 1.37, "Se": -0.64, "S": -0.85}, "mean_basin_volumes_Å3": {"Nb": 12.7, "W": 14.0, "Se": 24.8, "S": 22.6}}, "ground_state": {"method": "r²SCAN+rVV10", "program": "our DFT code", "energy_above_hull_meV_per_atom": 37, "magnetic_order": "ferromagnetic", "kind_of_order_is_decided_in_this_method": false}, "notes_on_the_results": {"notes": ["The remaining notes are on the crystal's structure and ground state.", "DFT often gives a metal weak moments that the real one lacks, so this one's may not be real."]}, "run_times": {"this_property": ["Our DFT code, r²SCAN+rVV10 single point with Bader charges (9 atoms, 567 k-points, spin-polarised): 78 s on 16 vCPUs (AMD EPYC)."]}}